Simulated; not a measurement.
{"formula": "CsAgTiCl6", "space_group": "P312", "property": "spin–orbit splittings at the band edges", "method": {"name": "r²SCAN with spin–orbit coupling", "program": "dft", "known_error": "In our tests on 11 semiconductors with no atom heavier than tellurium, r²SCAN's split-off energies were typically 5% under the measured ones (in Carrier and Wei, arXiv:cond-mat/0403409), while its gaps are usually too narrow, and its spin splittings have had only one test against measurement (Sakano et al., arXiv:1205.3005)."}, "notes": ["The bands, and so the gap, were made self-consistent with spin–orbit coupling, with no atom moved.", "Coordinates of k are in the reciprocal axes of the conventional cell.", "The remaining notes are on the crystal's structure and ground state.", "r²SCAN+rVV10 puts Cu's and Ag's filled d levels too high, so such a compound's gap is typically 1 to 2 eV too narrow, and can close."], "caution": "Some of these results are doubtful; see the notes after them.", "values": {"r²SCAN_gap_without_the_coupling_eV": 1.39, "r²SCAN_gap_with_the_coupling_eV": 1.35, "valence_top_at": "near k = (0, 0, 0.17)", "conduction_bottom_at": "Γ", "valence_spin_splitting_meV": 12, "valence_spin_splitting_coefficient_α_eV_Å": 0.05, "conduction_spin_splitting_meV": 0, "conduction_spin_splitting_coefficient_α_eV_Å": "under 0.05"}, "structure": {"cell": {"a": 6.726, "c": 7.382}, "sites": [["Cs", "1a", 0, 0, 0], ["Ag", "1d", "1/3", "2/3", 0.5], ["Ti", "1f", "2/3", "1/3", 0.5], ["Cl", "6l", 0.3919, 0.0405, 0.686]], "relaxed_in": "r²SCAN+rVV10", "starting_structure": "a calculated one from the Alexandria database"}, "ground_state": {"method": "r²SCAN+rVV10", "program": "dft", "energy_above_hull_meV_per_atom": 78, "magnetic_order": "none"}, "notes_on_the_results": {"notes": ["r²SCAN's gap with the coupling, 1.35 eV, is well under HSE06's with spin–orbit coupling, 2.48, which can make the spin splittings many times too large.", "Without the coupling, the conduction edge at Γ has three levels within 192 meV. With it, the second pair of levels there lies 184 meV higher than the first, and the third 203 meV higher. The closest fit to one threefold level has a split-off energy of 29 meV. That doesn't count as a value, since unrelated levels can fit so small an energy by chance.", "Without the coupling, the valence edge isn't a threefold level that lies clear of the other bands, so it gets no split-off energy.", "Spins at the valence edge: the band's two branches lie 12 meV apart. The edge lies 0.142 Å⁻¹ from Γ, where time reversal makes them meet, and 4.1 meV higher than the band there. Near Γ they part by 2αk, with a linear coefficient α of 0.05 eV Å roughly along [0 1 −3] and next to nothing across it. The spins keep mostly to one axis, along [0 0 1]. Their component along it makes up 100% of their squared length, with each direction of k weighted by its splitting squared. Rashba's pattern makes up 1% of the spins' squared length, with the same weights.", "Spins at the conduction edge: the band's two branches lie within 1 meV of each other. Near Γ they have no splitting that is linear in k, or one with a coefficient under 0.05 eV Å. The fit gives about 0.025, which is too small to be resolved here.", "The remaining notes are on the crystal's structure and ground state.", "The crystal's relaxation began in space group C2 with 9 atoms in the primitive cell, and ended within 0.03 Å of the higher symmetry of space group P312."]}, "run_times": {"this_property": ["r²SCAN single point, 2 runs (9 atoms): 13 s (32 k-points) and 37 s (144 k-points) on 4 vCPUs (Intel Xeon).", "r²SCAN single point with band energies, 2 runs (9 atoms, 32 k-points): 15 s (bands at 15 k-points) and 38 s (bands at 76 k-points) on 4 vCPUs (Intel Xeon).", "r²SCAN+SOC single point with band energies (9 atoms, 32 k-points, with a search for the band edges over many further k-points): 69 s on 16 vCPUs (Intel Xeon).", "Together these used 25 vCPU-minutes."]}}